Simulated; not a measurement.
{"formula": "Y4SeS3", "space_group": "Pm-3m", "property": "Bader charges", "method": {"name": "r²SCAN, with Bader's analysis of the density", "program": "our DFT code", "known_error": "In our tests on over 100 crystals, our DFT code's and VASP's mean charges of an element differed by 0.01 e in the median, and by about 0.3 e at most, in perchlorates, where our DFT code's match a calculation with all the electrons."}, "notes": ["A Bader charge is not an oxidation state: in a salt it's usually smaller, and in an alloy it also counts how the atoms share the space.", "Our own script averages the atoms' charges, and gives any maximum of the density on a bond between two like atoms of a non-metal or metalloid to those atoms.", "Electrons between the atoms, as in an electride, count as an atom's unless the density has a maximum there."], "values": {"mean_charges_e": {"Y": 1.72, "Se": -1.7, "S": -1.72}, "mean_basin_volumes_Å3": {"Y": 15.5, "Se": 29.5, "S": 27.6}}, "structure": {"cell": {"a": 5.589}, "sites": [["Y", "1a", 0, 0, 0], ["Y", "3c", 0, 0.5, 0.5], ["Se", "1b", 0.5, 0.5, 0.5], ["S", "3d", 0.5, 0, 0]], "relaxed_in": "r²SCAN", "starting_structure": "a calculated one from the Alexandria database"}, "ground_state": {"method": "r²SCAN", "program": "our DFT code", "energy_above_hull_meV_per_atom": 31, "magnetic_order": "none"}, "notes_on_the_results": {"notes": ["The remaining notes are on the crystal's structure and ground state.", "The crystal lies 31 meV per atom above another structure of this formula, one from Alexandria in space group P6_3/mmc."]}, "run_times": {"this_property": ["Our DFT code, r²SCAN single point with Bader charges (8 atoms, 500 k-points): 14 s on 4 vCPUs (Intel Xeon)."]}}